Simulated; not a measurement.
{"molecule": "IrClBr3", "what": "The cross section and rate for the ionisation of tribromochloroiridium by electrons, with its polarisability, in the gas", "formula": "Br3ClIr", "about": "Each species is calculated as one molecule in vacuum, in its lowest form found. Molecules are chosen to fill series, and some have never been made.", "series": ["The ions of MClBr3, in the gas", "The ions of IrCl₄₋ₙBrₙ, in the gas", "The ions of IrClBrₙ, in the gas"], "method": {"structure": "The lowest form found of the neutral, a doublet, from starts that the learned potential OrbMol-v2 proposed. It was relaxed in ωB97X-D3(BJ), in PySCF.", "cross_section": "The binary-encounter-Bethe (BEB) model of Kim and Rudd (Phys. Rev. A 50, 3954), a formula with no fitted constant, on the binding and kinetic energies of Hartree–Fock orbitals from PySCF 2.15.1. Those are in def2-TZVP. The level with the largest share (67%) of the orbital that ωB97X-D3(BJ)'s ion lacks is moved to ωB97M-V's vertical ionisation energy, as is any that lies above that, and the others keep Hartree–Fock's energies, which are often too deep. The rates depend strongly on those levels, so they're rougher than the peak. It's the total over all the ions that a collision gives, but leaves out excitation followed by autoionisation. Orbitals of like energies are listed together. Atoms beyond Ne have that basis uncontracted, and SBKJC core potentials, after Huo and Kim (Chem. Phys. Lett. 319, 576). Ionisation from those cores is left out.", "on_G₀W₀'s_levels": "The same sum, on ωB97X-D3(BJ)'s orbitals in that basis, with their binding energies from PySCF's G₀W₀ (density-fitted, by analytic continuation), and with no level moved. Each estimates a band of the photoelectron spectrum, without spin–orbit coupling, though beyond about 20 eV a real band often breaks up into satellites. Levels that DFT puts deeper than 40 eV only keep DFT's energies, and are marked so. A level's make-up is Löwdin's, in the free atoms' orbitals. Each spin has levels of its own, which only roughly stand for the ion's multiplets.", "dipole_and_polarisability": "ωB97M-V without its VV10 term, in PySCF, with all electrons in x2c-TZVPPall and diffuse functions. The polarisability is the electronic part alone, from the dipole in small static fields."}, "checks_against_measurements": ["On 1 measured peak cross section of a transition metal's compound, BEB on Hartree–Fock's levels is off by 0.30 Å² (2.0%), but that is too few to judge. BEB on G₀W₀'s levels is off by 9.7%.", "The rates, and the cross sections away from the peak, aren't checked.", "On 23 measured first photoelectron bands of transition metals' compounds (mostly closed shells), G₀W₀ is off by a mean of 0.25 eV (2.6%) and at most 0.7 eV, which passes the limit of 5% that was set beforehand. Their deeper levels aren't checked.", "On 16 measured polarisabilities (of hydrides, halides, three metallocenes and OsO4), ωB97M-V is off by a mean of 0.31 Å³ (3.6%), which passes the limit of 6% that was set beforehand, as do its trends. It had no case like this one, so this counts as unchecked."], "doubts": ["Some of these results are doubtful; see the notes after them."], "vertical_ionisation_energy_eV": {"ωB97M-V": 9.33, "PBE0-D3(BJ)": 9.02, "r²SCAN-D4": 8.76, "B2GP-PLYP-D3(BJ)": 8.83, "CCSD(T)": 9.1}, "Hartree–Fock_orbitals_[binding_eV,kinetic_eV,electrons]": [[11.0, 33.7, 2, "moved to the ionisation energy"], [11.2, 29.8, 2], [11.4, 28.0, 1], [11.6, 19.9, 1], [11.8, 23.2, 3], [12.0, 20.6, 2], [12.9, 19.7, 1], [13.3, 21.2, 3], [13.5, 20.4, 2], [14.1, 25.2, 1], [14.7, 25.1, 1], [14.8, 28.3, 1], [15.1, 25.2, 1], [15.4, 38.7, 1], [15.6, 29.7, 1], [16.4, 31.2, 1], [16.7, 43.7, 2], [16.9, 50.1, 1], [17.3, 47.9, 1], [18.0, 49.6, 1], [28.5, 14.6, 4], [29.0, 14.7, 2], [29.9, 15.0, 2], [69.4, 60.6, 3], [71.9, 60.3, 3], [118.3, 45.9, 2]], "BEB_cross_section_Å²": {"10 eV": 0.0998, "12 eV": 0.58, "15 eV": 2.91, "20 eV": 7.56, "30 eV": 13.5, "50 eV": 18.0, "70 eV": 18.7, "100 eV": 17.9, "200 eV": 13.9, "500 eV": 8.03, "1000 eV": 4.83}, "its_peak": {"eV": 68, "Å²": 18.7}, "BEB_rate_coefficient_for_Maxwellian_electrons_m³_per_s": {"kT = 2 eV": {"value": 4.5e-16, "with_the_methods'_highest_and_lowest_ionisation_energies": [4.5e-16, 5.3e-16]}, "kT = 3 eV": {"value": 3.9e-15, "with_the_methods'_highest_and_lowest_ionisation_energies": [3.9e-15, 4.3e-15]}, "kT = 5 eV": {"value": 2.6e-14, "with_the_methods'_highest_and_lowest_ionisation_energies": [2.6e-14, 2.8e-14]}, "kT = 10 eV": {"value": 1.4e-13, "with_the_methods'_highest_and_lowest_ionisation_energies": [1.4e-13, 1.4e-13]}}, "on_G₀W₀'s_levels": {"G₀W₀_levels_[binding_eV,kinetic_eV,electrons,make-up]": [[9.4, 40.2, 2, "50% Br 4p, 33% Ir 5d"], [9.7, 38.6, 2, "56% Br 4p, 32% Ir 5d"], [9.9, 37.1, 1, "64% Br 4p, 31% Ir 5d"], [10.8, 20.5, 3, "91% Br 4p"], [11.1, 21.2, 3, "78% Br 4p, 22% Cl 3p"], [11.8, 20.4, 1, "53% Br 4p, 41% Cl 3p"], [12.1, 20.3, 2, "52% Br 4p, 44% Cl 3p"], [12.2, 20.8, 1, "51% Cl 3p, 45% Br 4p"], [12.5, 20.5, 2, "70% Br 4p, 27% Cl 3p"], [13.2, 29.6, 1, "41% Br 4p, 37% Ir 5d"], [13.6, 28.6, 2, "52% Br 4p, 29% Ir 5d"], [13.7, 34.5, 3, "51% Br 4p, 44% Ir 5d"], [13.8, 38.2, 3, "61% Ir 5d, 27% Br 4p"], [14.2, 38.1, 1, "56% Ir 5d, 27% Br 4p"], [14.5, 31.1, 1, "40% Cl 3p, 29% Ir 5d"], [14.8, 34.0, 1, "42% Cl 3p, 37% Ir 5d"], [24.4, 15.0, 4, "92% Br 4s"], [24.7, 15.3, 2, "62% Br 4s, 31% Cl 3s"], [25.1, 14.4, 2, "55% Cl 3s, 29% Br 4s"], [62.7, 60.8, 6, "99% Ir 5p", "DFT's"], [105.9, 46.8, 2, "99% Ir 5s", "DFT's"]], "BEB_cross_section_Å²": {"10 eV": 0.13, "12 eV": 1.25, "15 eV": 4.64, "20 eV": 10.3, "30 eV": 17.0, "50 eV": 21.7, "70 eV": 22.2, "100 eV": 21.0, "200 eV": 16.1, "500 eV": 9.17, "1000 eV": 5.49}, "its_peak": {"eV": 65, "Å²": 22.3}, "BEB_rate_coefficient_for_Maxwellian_electrons_m³_per_s": {"kT = 2 eV": 7.3e-16, "kT = 3 eV": 5.9e-15, "kT = 5 eV": 3.6e-14, "kT = 10 eV": 1.8e-13}, "agreement": "Its first level, at 9.37 eV, is 1% below ωB97M-V's vertical ionisation energy without its spin–orbit shift. Its peak is 19% above that on Hartree–Fock's levels, and its rate at kT = 3 eV is 51% above theirs."}, "in_ωB97M-V": {"dipole_moment_D": 0.35, "mean_polarisability_Å³": 19.5}, "atoms_in_ωB97X-D3(BJ)_Å": "Ir 0.000 0.000 0.000; Cl -0.219 0.375 2.180; Br -0.940 -1.057 -1.876; Br 0.228 2.149 -0.837; Br 2.161 -0.830 -0.111", "notes_on_the_results": {"doubts": ["The methods disagree on the spin of IrClBr3: the quartet is lower in PBE0-D3(BJ) and r²SCAN-D4, by up to 0.16 eV. The relaxed IrClBr3 is taken as the doublet in every method.", "In ωB97M-V, IrClBr3⁺ at the neutral's structure is a mixture of spins (⟨S²⟩ is 0.53, against 0.00 for a pure singlet), and no energy is corrected for that."]}, "run_times": ["ωB97X-D3(BJ) relaxations of a neutral species, with its vibrations, and its single points in four functionals and with spin–orbit coupling, and its ions at that structure, its Hartree–Fock orbitals and its dipole in small fields, in PySCF (5 atoms): 3,472 s on 8 vCPUs (AMD EPYC).", "ωB97X-D3(BJ) single points of a neutral and its cation, with the neutral's Hartree–Fock orbitals and G0W0 levels, in PySCF (5 atoms): 334 s on 8 vCPUs (Intel Xeon)."]}